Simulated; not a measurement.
{"property": "capture of carriers at a defect's level", "host": "wurtzite GaN", "formula": "GaN", "space_group": "P6_3mc", "defect": "As on a site of N next to an interstitial Ga", "symbol": "As_N–Ga_i", "level": "(+3/+2)", "method": "Every value is calculated by DFT, and not measured, in our plane-wave PAW DFT code. Each is under its method's name: the screened hybrid HSE06; DD-r²SCAN, which is r²SCAN with a share of 1/ε∞ = 0.184 of unscreened exact exchange; the middle-range hybrid HISS; or plain r²SCAN, whose gap is too narrow. The cell has 156 sites, on r²SCAN's lattice, with one mean-value k-point and smooth cutoffs centred on 480 eV (HSE06 and HISS) and 510 eV (DD-r²SCAN and r²SCAN). Each charge's start came from a search of many sites, shapes and spins in r²SCAN and HSE06, on an earlier build. HSE06 relaxed those starts. To find two states that a downhill path joins, one charge's structure is then given the other charge and relaxed. Each method relaxed both states at those spins, and followed each along the line through the minima, with closed shells kept unpolarised. Lower electronic states were searched for at both minima's structures, and not at the other points. The points take a looser SCF tolerance than the default, which moved a test's energy by under 0.2 meV. Where the carrier leaves its orbital on the defect, the difference of the two curves is extended as a straight line. Levels have Kumagai and Oba's correction (Phys. Rev. B 89, 195205), and count from that method's own band edges. The ions beyond the cell are added, as a second vibration that a point charge displaces, to the relaxation energies, Huang–Rhys factors, light, barriers and cross-sections. Cross-sections follow Alkauskas, Yan and Van de Walle (Phys. Rev. B 90, 075202), on each method's anharmonic curves. All take HSE06's electron–phonon coupling with the bands within 26 meV of the edge, uncorrected for the cell's charge, and a point charge's Sommerfeld factor at HSE06's harmonic mean mass. That analysis is by our own code. There is no spin–orbit coupling, dispersion term, vibrational entropy or narrowing of the gap by vibrations.", "lab_check": {"result": "This kind missed most of the marks that were set before it was compared with measurements. Only its levels passed. The figures are HSE06's, mostly for Si, Ge and GaN, and no gate oxide or silicon nitride was checked.", "levels": "Passed in HSE06 and DD-r²SCAN, and missed in the other two. 55 of 57 were found, and missed by 0.13 eV on average (10% of the gap), and by up to 0.67. DD-r²SCAN's missed by 0.13, HISS's by 0.18 and r²SCAN's by 0.28. Differences within a host missed by 0.14 eV, which is 90% of their mean size, though those over 0.2 eV had the right sign in 93% of pairs. The only three in oxides (Ga₂O₃ and ZnO) were all about 0.4 eV too shallow (34 to 71% of their depth). HSE06's gaps of GaN and AlN are 8% too narrow, and the other hybrids' 5 to 16% too wide. Oxides' gaps may be further off.", "relaxation_energies": "Missed. 20 were too large by 0.17 eV on average (53% of the measured mean), as an offset and not a factor, and the other hybrids' were larger still. In GaN about 0.07 eV of that comes from how the measured ones are defined. Changes within a host were good to 28%, and those over 0.1 eV had the right sign in 96% of pairs. Ten phonon energies were 37% too low, largely as they leave out the ions beyond the cell.", "light": "Missed. All 16 energies were too low, by 0.45 eV on average (17%; DD-r²SCAN's missed by 12% and HISS's by 11%) and by up to 1.3 in ZnO, though changes over 0.2 eV within a host all had the right sign. Ten widths in GaN were within 11% on average, but their order was unreliable.", "cross_sections": "Missed badly. 30 of 44 got a value. The 16 that release under three times their relaxation energy were off by a median factor of 10, and by up to 10⁵. The other 14 were off by a median factor of about 6,000, and by up to 10¹⁰ or more, nearly all too low, as were all 7 at attractive centres.", "barriers": "Missed. The cross-sections' own had a value for only 11, which missed by 0.02 eV on average, or as much as their size. Of the 16 classical barriers on the curves, 8 were under 0.1 eV, and the rest were 0.12 to 2.3 eV. So a high barrier or a small cross-section here doesn't show that the real capture is slow."}, "known_error": "A random sample, of 69 levels of 25 defects, was repeated in HSE06 in a cell about twice as large, at one k-point. In gaps over 2 eV the levels moved by 0.3% of the gap on average, the relaxation energies by 1.5% of their mean and the barriers by 5% of theirs. In narrower gaps those were 1.3%, 7% and 27%, the last mostly in a few cases. Cross-sections typically moved under twofold, but at worst by over 10⁵ (in Ge). By the later, fuller set of those repeats, about one in nine distances between the minima, and one in seven Huang–Rhys factors, moved by 10% or more. Searching 26 crossings in all coordinates changed their barriers by about 20% of their mean, and lowered 5 by over 0.1 eV. In a small cell, VASP's HSE06 repeated 172 sums of the two relaxation energies to 0.3% of their mean in the wider gaps, and to 0.5% in the narrower. In one more it ended in another electronic state, and was 55% higher. A barrier that rests on an extended curve is rough. Searching 61 defects again, with three times the random moves, found a lower state at 7 of their 183 stable charges (4%).", "definitions": "Q is the mass-weighted distance along the straight line from the higher charge's minimum (x = 0) to the lower's (x = 1). A charge's relaxation energy is its energy at the other's structure above its own minimum. Its phonon energy is from the cell's curvature along Q about that minimum, and its Huang–Rhys factor counts the phonons in its relaxation. A barrier on the curves is the least classical energy at which the two states meet, with the carrier at its band's edge. Tunnelling or a crossing off the line can make a real activation energy far lower, and a repulsive centre's field adds to it. Marcus's is (released − λ)²/4λ, for the mean relaxation energy λ, where the two are within twofold. A capture is inverted if it releases more than the final charge's relaxation energy. Light's energies are vertical ones, between the level and that band's edge. They're given where they lie in the gap and both charges keep the carrier on the defect, and don't show that it glows. A width is at half height, for a Gaussian. It takes one vibration along the line for all those in the cell, and so is narrower than they would give wherever soft and stiff ones both take part. A cross-section is for direct capture by many phonons alone, into one final structure, and is the coefficient over √(3kT/m), with the density-of-states mass. It leaves out capture through excited or hydrogen-like states, other vibrations, Auger capture and light, so a real one can be far larger. The carrier is taken to be in its band, though many oxides trap holes by themselves. A host's atom between the sites, with an empty site beside it, has sometimes just swung aside by about 1 Å, with its bonds whole. A small v is a vacancy.", "notes_with_values_in_HSE06_unless_they_name_another_method": ["Some of these results are doubtful; see the notes after them."], "band_gap_eV": {"HSE06": 3.21, "DD-r²SCAN": 3.69, "HISS": 4.06, "r²SCAN": 2.36}, "level_above_valence_band_eV": {"HSE06": 2.3, "DD-r²SCAN": 2.48, "HISS": 2.71, "r²SCAN": 1.66}, "distance_between_the_minima_u½Å": {"HSE06": 1.87, "DD-r²SCAN": 2.0, "HISS": 2.06, "r²SCAN": 1.81}, "longest_move_of_an_atom_Å": {"HSE06": 0.18, "DD-r²SCAN": 0.19, "HISS": 0.21, "r²SCAN": 0.17}, "part_of_each_relaxation_energy_from_ions_beyond_the_cell_eV": 0.14, "states": [{"charge": 3, "net_spin_μB": 0, "structure_in_HSE06": "One As lies on a 4-fold site of N, with 5 Ga at 2.30 to 2.46 Å. One Ga lies between the sites, with 3 N at 1.95 to 1.96 Å, 1 As at 2.46 Å and 6 Ga at 2.46 to 2.62 Å. Those two atoms are 2.46 Å apart.", "relaxation_energy_eV": {"HSE06": 0.7, "DD-r²SCAN": 0.76, "HISS": 0.82, "r²SCAN": 0.65}, "phonon_energy_meV": {"HSE06": 37, "DD-r²SCAN": 37, "HISS": 37, "r²SCAN": 36}, "Huang_Rhys_factor": {"HSE06": 17.0, "DD-r²SCAN": 18.0, "HISS": 20.0, "r²SCAN": 15.0}}, {"charge": 2, "net_spin_μB": 1, "structure_in_HSE06": "One As lies on a 4-fold site of N, with 5 Ga at 2.27 to 2.58 Å. One Ga lies between the sites, with 3 N at 1.97 to 2.06 Å, 6 Ga at 2.39 to 2.57 Å and 1 As at 2.58 Å. Those two atoms are 2.58 Å apart.", "relaxation_is_a_rough_one_from_an_extended_curve_in": "HSE06 and r²SCAN", "relaxation_energy_eV": {"HSE06": 0.6, "DD-r²SCAN": 0.66, "HISS": 0.72, "r²SCAN": 0.53}, "phonon_energy_meV": {"HSE06": 35, "DD-r²SCAN": 35, "HISS": 35, "r²SCAN": 34}, "Huang_Rhys_factor": {"HSE06": 15.0, "DD-r²SCAN": 16.0, "HISS": 18.0, "r²SCAN": 13.0}}], "electron_capture": {"reaction": "As_N–Ga_i(+3) + e⁻ → As_N–Ga_i(+2)", "centre": "attractive", "energy_released_eV": {"HSE06": 0.91, "DD-r²SCAN": 1.21, "HISS": 1.35, "r²SCAN": 0.7}, "barrier_rests_on_an_extended_curve_in": "HSE06, DD-r²SCAN, HISS and r²SCAN", "barrier_on_the_curves_eV": {"HSE06": 0.04, "r²SCAN": 0.02}, "Marcus's_barrier_eV": {"HSE06": 0.02, "DD-r²SCAN": 0.09, "HISS": 0.11, "r²SCAN": 0.01}, "emitted_light_eV": {"DD-r²SCAN": 0.55, "HISS": 0.62}, "its_width_at_0_K_eV": {"DD-r²SCAN": 0.37, "HISS": 0.4}, "absorbed_light_that_frees_the_carrier_eV": {"HSE06": 1.61, "DD-r²SCAN": 1.96, "HISS": 2.17, "r²SCAN": 1.35}, "doubts_on_the_cross_section": "A value over 2.1e-13 cm² passes what s-wave scattering allows at 300 K, so it only shows that the capture is very fast.", "direct_multiphonon_cross_section_at_300_K_cm²": {"HSE06": 1.8e-12, "DD-r²SCAN": 1.9e-13, "HISS": 1.3e-13, "r²SCAN": 3.6e-12}, "its_range_among_the_hybrids_in_decades": 1.1, "in_HSE06": {"coupling_eV_per_u½Å": 0.21, "coupling_taken_at": "As_N–Ga_i(+2)", "Sommerfeld_factor_at_300_K": 22.0, "coefficient_at_300_K_cm³_per_s": 4.8e-05, "cross_section_cm²": {"150 K": 2.9e-12, "450 K": 1.5e-12}, "its_activation_energy_near_300_K_eV": -0.01}}, "hole_capture": {"reaction": "As_N–Ga_i(+2) + h⁺ → As_N–Ga_i(+3)", "centre": "repulsive", "energy_released_eV": {"HSE06": 2.3, "DD-r²SCAN": 2.48, "HISS": 2.71, "r²SCAN": 1.66}, "Marcus's_barrier_eV": {"HSE06": 1.04, "DD-r²SCAN": 1.12, "HISS": 1.22, "r²SCAN": 0.49}, "emitted_light_eV": {"HSE06": 1.6, "DD-r²SCAN": 1.73, "HISS": 1.89, "r²SCAN": 1.02}, "its_width_at_0_K_eV": {"HSE06": 0.43, "DD-r²SCAN": 0.44, "HISS": 0.46, "r²SCAN": 0.42}, "absorbed_light_that_frees_the_carrier_eV": {"DD-r²SCAN": 3.14, "HISS": 3.44}, "doubts_on_the_cross_section": "In HSE06 the capture releases over three times its relaxation energy, where one vibration gives far too little, and other routes usually take over. A point charge overstates the repulsion of so heavy or weakly screened a carrier.", "direct_multiphonon_cross_section_at_300_K_cm²": {"HSE06": "under 1e-24", "DD-r²SCAN": "under 1e-24", "HISS": "under 1e-24", "r²SCAN": 8.7e-24}, "in_HSE06": {"coupling_eV_per_u½Å": 0.019, "coupling_taken_at": "As_N–Ga_i(+2)", "Sommerfeld_factor_at_300_K": 7.2e-05}}, "agreement_between_methods": {"the_level_lies": {"in the gap's upper half": "HSE06, DD-r²SCAN, HISS and r²SCAN"}, "the_lower_barrier_on_the_curves_is": {"the electron's": "HSE06, DD-r²SCAN, HISS and r²SCAN"}, "the_electron's_capture_is": {"inverted": "HSE06, DD-r²SCAN, HISS and r²SCAN"}, "the_hole's_capture_is": {"inverted": "HSE06, DD-r²SCAN, HISS and r²SCAN"}, "range_of_λ_among_the_hybrids_as_percent_of_its_mean": 17}, "atoms_in_HSE06": {"orbital_that_takes_the_carrier": "By Löwdin's projections at x = 0.5 and one k-point, which can make like atoms differ, it has 33% on Ga1 (mostly s), 9% on N3 (mostly p) and 8% on As1 (mostly p), and 6% on the half of the atoms that is furthest from the defect.", "bonds_and_near_distances_that_change_most_Å_from_+3_to_+2": ["N3–Ga9 2.119 → 1.986", "As1–Ga1 2.465 → 2.581", "Ga6–N3 2.090 → 2.190", "N3–Ga1 1.965 → 2.063", "Ga6–Ga1 2.487 → 2.390", "Ga8–Ga1 2.618 → 2.575"], "columns": "atom | place at x = 0, in Å from the defect's middle | move to x = 1, in Å | moments at x = 0 and 1, in μB | Bader charges likewise", "nearest_atoms": ["As1 | -0.73 0.43 -0.90 | -0.04 0.02 -0.03 | 0.00 0.08 | -1.02 -1.01", "Ga1 | 0.73 -0.43 0.90 | 0.04 -0.02 0.05 | 0.00 0.26 | 1.48 1.08", "N1 | -0.71 -1.44 1.75 | -0.01 -0.01 0.03 | 0.00 0.03 | -1.70 -1.69", "N2 | 0.89 1.32 1.75 | 0.00 0.01 0.03 | 0.00 0.03 | -1.70 -1.69", "N3 | 2.31 -1.33 1.64 | 0.10 -0.06 0.14 | 0.00 0.11 | -1.70 -1.68", "Ga2 | -2.61 1.50 -0.12 | -0.01 0.01 -0.02 | 0.00 0.01 | 1.54 1.52", "Ga3 | -0.73 0.42 -3.22 | -0.02 0.01 0.00 | 0.00 0.01 | 1.56 1.54", "Ga4 | -0.89 -1.83 -0.30 | 0.04 0.04 -0.02 | 0.00 0.03 | 1.48 1.46", "Ga5 | 1.16 1.68 -0.29 | -0.02 -0.05 -0.02 | 0.00 0.03 | 1.48 1.46", "Ga6 | 2.56 -1.47 -0.43 | -0.08 0.04 0.02 | 0.00 0.06 | 1.65 1.60", "Ga7 | -0.94 0.54 2.49 | 0.01 0.00 -0.01 | 0.00 0.00 | 1.65 1.64", "Ga8 | 2.58 0.52 2.48 | 0.01 -0.03 0.01 | 0.00 0.01 | 1.67 1.66", "N4 | 0.88 -2.40 -0.89 | -0.02 -0.06 -0.07 | 0.00 0.07 | -1.66 -1.65", "N5 | 2.53 0.45 -0.89 | 0.04 0.04 -0.07 | 0.00 0.06 | -1.66 -1.65", "Ga9 | 4.04 -2.33 2.32 | 0.01 0.00 0.03 | 0.00 0.03 | 1.70 1.69"]}, "curves_in_HSE06": {"columns": "x | Q in u½Å | the cell's energy in eV above its own minimum, of As_N–Ga_i(+3) | of As_N–Ga_i(+2). Brackets mark a point that the curve leaves out, as one charge's electrons are changing their state there or before it, and a dash one that wasn't obtained.", "points": ["-2.05 | -3.83 | 2.611 | –", "-1.52 | -2.84 | 1.409 | –", "-1.01 | -1.88 | 0.607 | –", "-0.50 | -0.92 | 0.144 | (0.784)", "0.00 | 0.00 | 0.000 | (0.438)", "0.25 | 0.47 | 0.036 | 0.263", "0.50 | 0.93 | 0.142 | 0.122", "0.75 | 1.40 | 0.318 | 0.031", "1.00 | 1.87 | 0.561 | 0.000", "1.53 | 2.86 | 1.297 | 0.151", "2.05 | 3.83 | 2.306 | 0.610", "2.58 | 4.81 | 3.607 | 1.408", "3.13 | 5.83 | 5.252 | 2.608"]}, "host_crystal": {"primitive_cell_Å": ["3.1839 0.0000 0.0000", "-1.5920 2.7574 0.0000", "0.0000 0.0000 5.1846"], "supercell_matrix": [[3, -1, 1], [-2, -3, 2], [1, -2, -2]], "nearest_image_Å": 12.6, "means_over_directions_in_r²SCAN": {"optical_permittivity": 5.43, "static_permittivity": 9.95, "mean_longitudinal_optical_phonon_meV": 91}, "masses_of_one_band_and_valley_in_HSE06": {"electron": {"density_of_states": 0.2, "harmonic_mean": 0.2}, "hole": {"density_of_states": 1.4, "harmonic_mean": 0.51}}}, "notes_on_the_results": {"notes_with_values_in_HSE06_unless_they_name_another_method": ["This As_N–Ga_i(+2) lies 0.10 eV above the lowest that was found at that charge, and so is metastable. The level between the two charges' lowest states is at 2.20 eV from the valence band's edge.", "As_N–Ga_i(+2) is never the lowest charge (a negative U), by at least 0.19 eV: +3 and +1 are equal at 2.01 eV from the valence band's edge."]}, "run_times": ["HSE06 relaxation and search for lower electronic states in our DFT code, 4 runs (157 atoms): 24 to 27 s each on one H100.", "HSE06 in our DFT code: both charges' relaxations, the points of both curves, and the searches for lower electronic states (157 atoms): 168 s on one H100.", "HSE06 relaxation of the perfect supercell, and band edges in the primitive cell, in our DFT code (156 atoms): 19 s on one H200.", "HSE06 electron–phonon couplings with the band edges in our DFT code (157 atoms): 139 s on one H100.", "DD-r²SCAN in our DFT code: both charges' relaxations, the points of both curves, and the searches for lower electronic states (157 atoms): 198 s on one H100.", "DD-r²SCAN relaxation of the perfect supercell, and band edges in the primitive cell, in our DFT code (156 atoms): 17 s on one H200.", "HISS in our DFT code: both charges' relaxations, the points of both curves, and the searches for lower electronic states (157 atoms): 220 s on one H100.", "HISS relaxation of the perfect supercell, and band edges in the primitive cell, in our DFT code (156 atoms): 28 s on one H200.", "r²SCAN in our DFT code: both charges' relaxations, the points of both curves, and the searches for lower electronic states (157 atoms): 837 s on 32 vCPUs (AMD EPYC 9755).", "r²SCAN relaxation of the perfect supercell, and band edges in the primitive cell, in our DFT code (156 atoms): 12 s on one H200."]}